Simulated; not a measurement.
{"formula": "BaVO2(PO4)", "space_group": "P2_1/c", "property": "Seebeck coefficient against doping and temperature", "of": {"carriers": "holes"}, "method": {"name": "Boltzmann equation at a constant relaxation time, on HSE06's bands with spin–orbit coupling, as our own script fitted them to its levels and r²SCAN's", "program": "The DFT code and BoltzTraP2 26.3.1", "known_error": "In our only tests with gaps over 1 eV in r²SCAN, on three oxides and TiCoSb, whose gaps reach 2.2 eV, it fell short of all 14 measured coefficients, typically by a third. Our checks add no k-points between the lines that a note describes, so a value can occasionally be off by several times what they show, above all where many bands cross near an edge, as in a supercell."}, "notes": ["Each mass is that of one parabolic band with as many holes and the same conductivity or Seebeck coefficient.", "The values without an axis are for grains of all orientations side by side. In so low a symmetry the axes are the conductivity's principal ones, which are found anew at each doping and temperature.", "While one sign of carrier conducts, the coefficient depends on how the relaxation time changes with energy, and not on its length. The second set of values has scattering in proportion to the density of states, which in doped crystals missed measurements by more, nearly always falling short, and sometimes had the wrong sign.", "Doping only moves the Fermi level in the static crystal's bands, which is crude at 10²¹ per cm³. Phonon drag and polarons are left out, and whether the crystal can be so doped or so heated isn't calculated.", "The remaining notes are on the crystal's structure and ground state.", "In our tests on thirteen oxides of pentavalent V, the gap in r²SCAN was from 13% narrower than the measured one to 30% wider, and more often wider."], "caution": "Some of these results are doubtful; see the notes after them.", "structure": {"cell": {"a": 5.704, "b": 10.027, "c": 8.69, "beta": 91.11}, "sites": [["Ba", "4e", 0.1497, 0.1903, 0.0865], ["V", "4e", 0.3442, 0.5875, 0.0849], ["P", "4e", 0.3474, 0.6163, 0.7201], ["O", "4e", 0.0975, 0.6296, 0.1601], ["O", "4e", 0.1289, 0.5859, 0.6255], ["O", "4e", 0.2845, 0.6689, 0.884], ["O", "4e", 0.311, 0.0675, 0.516], ["O", "4e", 0.4862, 0.0181, 0.2339], ["O", "4e", 0.4936, 0.2238, 0.8515]], "relaxed_in": "r²SCAN", "starting_structure": "a measured one from the Crystallography Open Database"}, "values": {"net_doping_per_cm3": [1e+18, 1e+19, 1e+20, 1e+21], "seebeck_coefficient_microvolt_per_K": {"300 K": [659, 461, 266, 92], "600 K": [752, 554, 356, 167], "900 K": [807, 609, 411, 218]}, "seebeck_coefficient_with_scattering_by_density_of_states_microvolt_per_K": {"300 K": [601, 403, 207, 27], "600 K": [694, 496, 298, 106], "900 K": [752, 554, 356, 162]}, "seebeck_coefficient_by_axis_microvolt_per_K": {"best conducting": {"300 K": [653, 455, 259, 77], "600 K": [734, 536, 338, 145], "900 K": [785, 587, 389, 194]}, "second": {"300 K": [null, null, null, null], "600 K": [null, null, null, null], "900 K": [null, null, null, null]}, "third": {"300 K": [658, 460, 266, 94], "600 K": [750, 552, 354, 164], "900 K": [809, 610, 412, 220]}}, "conductivity_over_relaxation_time_1e18_per_ohm_m_s": {"300 K": [0.0057, 0.057, 0.54, 3.7], "600 K": [0.0027, 0.027, 0.27, 2.2], "900 K": [0.0017, 0.017, 0.17, 1.5]}, "conductivity_over_relaxation_time_by_axis_1e18_per_ohm_m_s": {"best conducting": {"300 K": [0.0097, 0.097, 0.92, 5.9], "600 K": [0.0042, 0.042, 0.41, 3.2], "900 K": [0.0024, 0.024, 0.24, 2.0]}, "second": {"300 K": [null, null, null, null], "600 K": [null, null, null, null], "900 K": [null, null, null, null]}, "third": {"300 K": [0.0032, 0.031, 0.3, 2.1], "600 K": [0.0015, 0.015, 0.15, 1.2], "900 K": [0.00094, 0.0094, 0.093, 0.82]}}, "fermi_level_below_the_valence_band_top_eV": {"300 K": [-0.14, -0.08, -0.02, 0.06], "600 K": [-0.36, -0.24, -0.12, 0.01], "900 K": [-0.59, -0.42, -0.24, -0.05]}, "conductivity_mass_in_electron_masses": {"300 K": [4.9, 5.0, 5.2, 7.7], "600 K": [10, 10, 11, 13], "900 K": [16, 16, 17, 19]}, "seebeck_mass_in_electron_masses": {"300 K": [3.6, 3.6, 3.6, 3.3], "600 K": [3.7, 3.7, 3.7, 3.6], "900 K": [3.8, 3.8, 3.8, 3.7]}, "highest_power_factor_over_relaxation_time_1e10_W_per_m_K2_s": {"300 K": 4.7, "600 K": 6.2, "900 K": 7.2}, "doping_at_that_power_factor_per_cm3": {"300 K": 3e+20, "600 K": 8e+20, "900 K": 1e+21}, "seebeck_coefficient_at_that_power_factor_microvolt_per_K": {"300 K": 180, "600 K": 188, "900 K": 218}, "gap_of_these_bands_eV": 4.09}, "ground_state": {"method": "r²SCAN", "program": "dft", "energy_above_hull_meV_per_atom": 0, "magnetic_order": "none"}, "notes_on_the_results": {"notes": ["The bands are r²SCAN's, corrected by a fit to HSE06's own levels at 35 k-points. Near the edges the fit misses a point that is left out of it by about 4 meV, on average.", "The bands have a gap of 4.09 eV, against a gap of 2.80 eV in r²SCAN with spin–orbit coupling.", "Within 0.3 eV of their top, the valence bands have maxima at Γ (one valley), at the zone-boundary point k = (0, 0.5, 0) (one valley, 0.09 eV lower), at the zone-boundary point k = (0.5, 0.5, −0.5) (one valley, shared by 2 bands, 0.18 eV lower), at Γ (one valley, 0.23 eV lower) and further off at other points. Here k is in the reciprocal axes of the conventional cell. Valleys with a barrier of under 15 meV between them count as one. Where two bands cross, the interpolation can make the crossing look like a valley.", "The sums count the calculated bands' states within 1.2 eV of the band edges, with BoltzTraP2's limit on the Fermi function's argument (fd._FD_XMAX) set to 60. For the second set, our script finds the mean squared velocity at each energy in bins of 0.005 meV, on up to eight randomly shifted k-meshes.", "BoltzTraP2 interpolated the bands from 105 k-points that symmetry leaves distinct, and misses further points near the edges by about 2 meV. The crystal's lattice planes lie up to 10.0 Å apart, so each k-point near a band edge was put on a line of 12 across the zone, at right angles to those planes. As a check, the sums were repeated with lines of half as many, and with a Fourier series that is smoother from one line to the next, each time with other random shifts. That changes the given tables of Seebeck coefficients and conductivities by 4% or less, with a coefficient's size taken as at least 86 μV/K and at most 500. Any that it changes by over 5%, or doesn't give, is null, as is an axis's coefficient wherever its conductivity is. So is any mass or power factor that rests on one, or itself changes by over 10%, or whose best doping isn't settled.", "The highest power factor is sought among the dopings of 10¹⁷ to 10²¹ per cm³ that give the coefficient the carriers' own sign, and leave the Fermi level within 0.5 eV of the gap. At 900 K it is still rising at one of those limits."]}, "run_times": {"this_property": ["r²SCAN+SOC single point with band energies, 4 runs (36 atoms, 24 k-points): from 28 s (bands at 6 k-points) to 66 s (bands at 30 k-points) on 16 vCPUs (AMD EPYC), summing to 3.1 min.", "Gaussian-process model of a hybrid's correction to the bands, 3 runs: 1 to 2 s each on 4 vCPUs (AMD EPYC), summing to 5 s.", "HSE06+SOC single point with band energies, 5 runs (36 atoms, 12 k-points, light settings): from 1.9 min to 2.5 min (both of those: bands at 6 k-points) on 32 vCPUs (AMD EPYC), summing to 11 min.", "r²SCAN+SOC single point with band energies, 2 runs (36 atoms, 24 k-points): 71 s (bands at 40 k-points) and 80 s (bands at 41 k-points) on 16 vCPUs (Intel Xeon).", "BoltzTraP2, band interpolation and Boltzmann transport, 3 runs (36 atoms, 28 bands): from 24 s to 25 s (both of those: 105 irreducible k-points) on 4 vCPUs (AMD EPYC), summing to 73 s.", "BoltzTraP2, band interpolation and search for valleys (36 atoms, 28 bands, 30 irreducible k-points): 3 s on 4 vCPUs (AMD EPYC).", "Together these used 7.4 vCPU-hours."]}}